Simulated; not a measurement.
{"formula": "Cu3(PO4)2·H2O", "space_group": "C2/c", "property": "electric field gradients and quadrupole couplings", "method": {"name": "r²SCAN+U (U = 3 eV on Cu)", "program": "dft", "known_error": "In our tests on 74 crystals, none a known magnet or with a U, 83 quadrupole couplings lay typically 10% from the measured ones, but small ones can be far off, and in four salts with nearly degenerate d orbitals Fe's Mössbauer splittings were mostly 1.6 to 3 times too large."}, "notes": ["The gradients are for atoms at rest. Vzz is the tensor's principal value of largest size. A coupling is the size of eQVzz/h, for the isotope's tabulated quadrupole moment Q (Stone, IAEA, INDC(NDS)-0833, 2021). A site's number counts its element's sites in the structure's order.", "The gradients are those of the magnetic state, whose order, uneven filling of the orbitals or slight distortion can give a site a gradient or an asymmetry that the structure's symmetry forbids. Where it makes a site's atoms differ, the largest is given. An NQR line leaves out the hyperfine field of that order, which would split it.", "Our tests had no ²H. Where water or a CH₃, NH₃ or NH₄ group turns, a measured coupling is an average, and can be far smaller.", "The remaining notes are on the crystal's structure and ground state.", "In our tests on ten oxides and oxychlorides of divalent Cu, the gap in r²SCAN with a U missed measured ones by 0.4 eV on average, and was from 1.0 too narrow to 0.4 too wide.", "r²SCAN+U can choose the wrong magnetic order, or give one to a crystal that really has none."], "caution": "Some of these results are doubtful; see the notes after them.", "values": {"sites": {"Cu1": {"Vzz_1e21_V_per_m2": -15.2, "asymmetry": 0.12, "Vzz_axis": "at 85° to its shortest bond (to O)", "isotope": "63Cu", "quadrupole_coupling_size_MHz": 80.8, "highest_NQR_line_MHz": 40.5}, "Cu2": {"Vzz_1e21_V_per_m2": 20.8, "asymmetry": 0.71, "Vzz_axis": "towards a neighbouring O", "isotope": "63Cu", "quadrupole_coupling_size_MHz": 110, "highest_NQR_line_MHz": 59.6}, "Cu3": {"Vzz_1e21_V_per_m2": 21.8, "asymmetry": 0.69, "Vzz_axis": "towards a neighbouring O", "isotope": "63Cu", "quadrupole_coupling_size_MHz": 116, "highest_NQR_line_MHz": 62.5}, "H1": {"Vzz_1e21_V_per_m2": 2.61, "asymmetry": 0.11, "isotope": "2H", "quadrupole_coupling_size_MHz": 0.18, "highest_NQR_line_MHz": 0.14}, "H2": {"Vzz_1e21_V_per_m2": 2.69, "asymmetry": 0.11, "isotope": "2H", "quadrupole_coupling_size_MHz": 0.186, "highest_NQR_line_MHz": 0.144}, "P1": {"Vzz_1e21_V_per_m2": -2.05, "asymmetry": 0.45}, "P2": {"Vzz_1e21_V_per_m2": -2.59, "asymmetry": 0.47}, "O1": {"Vzz_1e21_V_per_m2": 9.63, "asymmetry": 0.71, "isotope": "17O", "quadrupole_coupling_size_MHz": 5.96, "highest_NQR_line_MHz": 1.66}, "O2": {"Vzz_1e21_V_per_m2": -10.0, "asymmetry": 0.69, "isotope": "17O", "quadrupole_coupling_size_MHz": 6.2, "highest_NQR_line_MHz": 1.72}, "O3": {"Vzz_1e21_V_per_m2": -10.4, "asymmetry": 0.74, "isotope": "17O", "quadrupole_coupling_size_MHz": 6.44, "highest_NQR_line_MHz": 1.78}, "O4": {"Vzz_1e21_V_per_m2": 9.28, "asymmetry": 0.27, "isotope": "17O", "quadrupole_coupling_size_MHz": 5.75, "highest_NQR_line_MHz": 1.7}, "O5": {"Vzz_1e21_V_per_m2": 9.7, "asymmetry": 0.66, "isotope": "17O", "quadrupole_coupling_size_MHz": 6.0, "highest_NQR_line_MHz": 1.68}, "O6": {"Vzz_1e21_V_per_m2": 8.7, "asymmetry": 0.19, "isotope": "17O", "quadrupole_coupling_size_MHz": 5.39, "highest_NQR_line_MHz": 1.6}, "O7": {"Vzz_1e21_V_per_m2": -9.62, "asymmetry": 0.88, "isotope": "17O", "quadrupole_coupling_size_MHz": 5.96, "highest_NQR_line_MHz": 1.61}, "O8": {"Vzz_1e21_V_per_m2": -9.8, "asymmetry": 0.73, "isotope": "17O", "quadrupole_coupling_size_MHz": 6.07, "highest_NQR_line_MHz": 1.68}, "O9": {"Vzz_1e21_V_per_m2": 9.54, "asymmetry": 0.91, "isotope": "17O", "quadrupole_coupling_size_MHz": 5.9, "highest_NQR_line_MHz": 1.58}}}, "structure": {"cell": {"a": 17.84, "b": 6.198, "c": 12.113, "beta": 103.81}, "sites": [["Cu", "8f", 0.0885, 0.1864, 0.3586], ["Cu", "8f", 0.1133, 0.4136, 0.6775], ["Cu", "8f", 0.2663, 0.4046, 0.1005], ["H", "8f", 0.0309, -0.0087, 0.1369], ["H", "8f", 0.0481, 0.2307, 0.0965], ["P", "8f", 0.0674, 0.322, 0.9032], ["P", "8f", 0.2486, 0.106, 0.6451], ["O", "8f", 0.0187, 0.2624, 0.6235], ["O", "8f", 0.0229, 0.1488, 0.1489], ["O", "8f", 0.0815, 0.4917, 0.3236], ["O", "8f", 0.0964, 0.3827, 0.0273], ["O", "8f", 0.1102, 0.1211, 0.8718], ["O", "8f", 0.1648, 0.1649, 0.626], ["O", "8f", 0.2028, 0.2063, 0.3894], ["O", "8f", 0.2139, 0.4426, 0.2276], ["O", "8f", 0.2425, 0.4048, 0.9257]], "relaxed_in": "r²SCAN+U (U = 3 eV on Cu)", "starting_structure": "a measured one from the Crystallography Open Database"}, "ground_state": {"method": "r²SCAN+U", "program": "dft", "energy_above_hull_meV_per_atom": 0, "magnetic_order": "antiferromagnetic"}, "notes_on_the_results": {"notes": ["By Löwdin's projections, Cu1's d orbitals hold 9.23 electrons, and dxy + dx²−y² − (dxz + dyz)/2 − dz² is −0.69, with z along the axis of Vzz; Cu2's d orbitals hold 9.21 electrons, and dxy + dx²−y² − (dxz + dyz)/2 − dz² is +0.66, with z along the axis of Vzz; Cu3's d orbitals hold 9.21 electrons, and dxy + dx²−y² − (dxz + dyz)/2 − dz² is +0.66, with z along the axis of Vzz. These counts move charge from anions to cations, so they compare only between sites with like neighbours, and to about 0.03 electron. A positive imbalance makes Vzz more positive, but uneven p orbitals, which aren't counted, often outweigh it.", "Where the asymmetry is near 1, Vzz's sign and axis say little.", "The remaining notes are on the crystal's structure and ground state.", "In rougher runs, whose k-points may differ, another magnetic order lies only 2.9 meV per Cu above the one that is given, and has a gap in r²SCAN+U that is about 0.3 eV narrower.", "The electrons with a U may settle in several states, and this is the lowest that a search found in this cell."]}, "run_times": {"this_property": ["r²SCAN+U single point with electric field gradients (128 atoms, 36 k-points, spin-polarised): 4.2 min on 32 vCPUs (AMD EPYC).", "r²SCAN+U single point (128 atoms, 36 k-points, spin-polarised): 6.5 min on 32 vCPUs (AMD EPYC).", "Together these used 5.7 vCPU-hours."]}}